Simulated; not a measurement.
{"formula": "CuHgInTe3", "space_group": "Cm", "property": "dielectric response", "method": {"name": "r²SCAN perturbation theory for the field, and r²SCAN+rVV10 finite displacements for the vibrations, at 0 K", "program": "dft", "known_error": "In our tests against measurements, in r²SCAN, electronic permittivities were typically 5% off (81 crystals)."}, "notes": ["HSE06, or a U, can also open a gap in a crystal that is really a metal, and an insulator's response then doesn't apply to it.", "The remaining notes are on the crystal's structure and ground state.", "The ground state's two gaps alone don't show whether spin–orbit coupling has inverted the bands.", "r²SCAN+rVV10 puts Cu's and Ag's filled d levels too high, so such a compound's gap is typically 0.6 to 1.1 eV too narrow, and can close."], "values": {"static_permittivity": null, "electronic_permittivity": null, "ionic_permittivity": null, "refractive_index": null, "principal_refractive_indices": null, "birefringence": null, "reflectance_below_the_gap": null, "electronic_polarisability_Å3_per_formula_unit": null, "static_permittivity_tensor": null, "electronic_permittivity_tensor": null, "born_charges_e": null, "infrared_active_frequencies_cm-1": null, "permittivity_that_each_adds": null, "other_optical_frequencies_cm-1": null, "highest_polar_longitudinal_frequency_cm-1": null}, "structure": {"cell": {"a": 14.804, "b": 4.452, "c": 6.318, "beta": 115.28}, "sites": [["Cu", "2a", 0, 0, 0], ["Hg", "2a", 0.3405, 0, 0.324], ["In", "2a", 0.6625, 0, 0.6391], ["Te", "2a", 0.1544, 0, 0.9096], ["Te", "2a", 0.5006, 0, 0.2007], ["Te", "2a", 0.8449, 0, 0.605]], "relaxed_in": "r²SCAN+rVV10", "starting_structure": "a calculated one, made by putting other elements into a structure from the Materials Project or the Crystallography Open Database and relaxing it with the learned potential PET-OMat"}, "ground_state": {"method": "r²SCAN+rVV10", "program": "dft", "energy_above_hull_meV_per_atom": 4, "magnetic_order": "none"}, "notes_on_the_results": {"notes": ["No permittivity is given. In r²SCAN+rVV10 the crystal has no gap, so it screens a steady field completely.", "The crystal has no gap in r²SCAN+rVV10, and a separate run found one of 0.55 eV in HSE06. Band gap in HSE06, with spin–orbit coupling: 0.32 eV, against 0.55 eV without it."]}}